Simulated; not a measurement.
{"formula": "SrSn3", "space_group": "R-3m", "property": "dilute substitutional solute", "of": {"solute": "Si"}, "method": {"name": "r²SCAN supercell, relaxed in a fixed cell and corrected for its strain", "program": "dft", "known_error": "In pure non-magnetic metals, plain r²SCAN missed 22 measured heats of solution by 0.13 eV on average and up to 0.5, 32 changes of volume by 0.6 Å³ and up to 3.8, with transition metals' the worst, and 18 bindings with a vacancy by 0.07 eV and up to 0.2, and all three heats at saturation were 0.3 to 0.7 eV too high; no compound was checked."}, "notes": ["One atom of Si took the place of one of Sn or Sr in a supercell of 48 atoms that repeats every 12.0 Å, and the atoms were relaxed in the fixed cell. Each of four unlike sites was calculated.", "An element's sites are numbered in the order in which the structure lists them.", "The values leave out spin–orbit coupling.", "The remaining notes are on the crystal's structure and ground state.", "r²SCAN puts grey tin, the reference for Sn, about 0.1 eV per atom too far below white tin, the metal (against the real difference in Mehl et al., arXiv:2010.07168). So a metal's formation energy can be about 0.1 eV too high for each Sn atom, as our fit to measured intermetallics also finds, with a wide scatter. That changes its energy above the hull only where elemental Sn is a competing phase."], "structure": {"cell": {"a": 6.918, "c": 34.377}, "sites": [["Sr", "6c", 0, 0, 0.138], ["Sr", "6c", 0, 0, 0.2969], ["Sn", "18h", 0.1451, 0.8549, 0.4519], ["Sn", "18h", 0.1556, 0.8444, 0.0464]], "relaxed_in": "r²SCAN", "starting_structure": "a calculated one from the Materials Project"}, "values": {"replaces": "Sn", "site": ["Sn", "18h", 0.1451, 0.8549, 0.4519], "heat_of_solution_from_its_element_eV": 0.72, "chemical_potential_of_the_replaced_atom_for_that_heat_from_its_element_eV": 0.0, "heat_of_solution_at_saturation_eV": 0.72, "change_of_volume_Å3_per_solute_atom": -7.3}, "ground_state": {"method": "r²SCAN", "program": "dft", "energy_above_hull_meV_per_atom": 63, "magnetic_order": "none"}, "notes_on_the_results": {"notes": ["Its heat of solution on Sn1 is 0.72 eV, counted from Si (space group Fd-3m). By these energies the host lies above a mixture of other phases, and so can't grow in equilibrium. The conditions that those would set stand in for its growth, with a chemical potential, counted from the element at 0 K, of 0.00 eV for Sn. The heat would be 0.93 eV on Sn2, 1.83 eV on Sr2 and 1.89 eV on Sr1. None of the compounds of Si that were calculated would form first in that growth, so the heat at saturation is the same. The higher the heat at saturation, the less dissolves. The host lies 63 meV per atom above its competing phases of other formulas, and is taken as level with them for the chemical potentials, which is a convention: setting them by the host and some of those phases could move a heat by many times that much.", "With the Si on Sn1, relaxing moves the nearest atoms: 4 Sn by 0.08 Å inwards on average; 3 Sr by 0.06 to 0.18 Å inwards. The Si ends 0.23 Å off the site, and as nearest neighbours has 4 Sn at 2.79 to 2.92 Å and 3 Sr at 3.51 Å. By the cell's stress and the host's bulk modulus, each atom of Si would shrink the crystal by 7.3 Å³, or 24% of a mean atom's volume. This state has no moments, and no run started with one on the solute.", "On Sn2 the Si would change the volume by −5.2 Å³, and has 8 Sn at 2.92 to 3.88 Å and 4 Sr at 3.45 to 3.62 Å. On Sr2 it would change the volume by −8.7 Å³, ends 1.48 Å off the site, and has 5 Sn at 2.72 to 2.89 Å. On Sr1 it would change the volume by −7.8 Å³, ends 1.17 Å off the site, and has 4 Sn at 2.75 to 2.97 Å.", "No site between the atoms was calculated. Each cell was relaxed again after the Si had been pushed 0.3 Å off its place, so that no symmetry could hold it. That gained no more than 0.02 eV. A lower form may still have been missed. Zero-point motion and the entropy of vibrations are left out."]}, "run_times": {"this_property": ["Choice of a supercell: 3 s on 16 vCPUs (AMD EPYC).", "r²SCAN single point (16 atoms, 324 k-points): 1.9 min on 4 vCPUs (Intel Xeon 6975P-C).", "r²SCAN single point, 10 runs: from 20 s (16 atoms, 324 k-points) to 7.1 min (48 atoms, 108 k-points) on 16 vCPUs, summing to 24 min.", "r²SCAN relaxation in a fixed cell, 12 runs (48 atoms, 18 k-points): from 50 s (4 steps) to 3.1 min (5 steps) on 16 vCPUs, summing to 17 min.", "Together these used 11 vCPU-hours.", "Its runs, timed or not, include those on the perfect crystal, but not any shared ones behind its elements' energies and its competing phases."]}}